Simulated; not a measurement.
{"material": "amorphous Sr₄₈Si₄₃Y₉ oxynitride with 20% N", "family": "silicate, aluminate and oxynitride glasses", "design": {"Al": 0, "Mg": 0, "Sr": 48, "La": 0, "Y": 9, "Sc": 0, "Ta": 0, "Ti": 0, "nitrogen": 20}, "nominal_atomic_percent": {"Sr": 20.5, "Si": 18.37, "Y": 3.85, "O": 45.83, "N": 11.46}, "method": "A learned potential (a NEP fitted to r²SCAN) cooled 16 melts of about 399 atoms from 3708 K at 7 K/ps in LAMMPS. Anions were kept from pairing in the melts, and any percentage of N in the name is of the anions. The densities and neighbours are the potential's, at 300 K, over the 16 that stayed amorphous. The mean coordination counts the anions around a cation, which lie within 2.1 Å of Si, 3.3 Å of Sr and 3 Å of Y, or 0.1 Å more for nitrogen. The neighbours are counted in the same way. The rest are means over small cells, which the potential quenched faster. r²SCAN in the DFT code relaxed the atoms without spin, in a cell whose volume the potential had set, and HSE06 was run on the result. A gap lies between a cell's highest filled and lowest empty levels at Γ, so tail and defect states count. The formation energy is from the elements' crystals and O₂ and N₂ molecules, with no correction. The quench is many orders of magnitude faster than any real melt's, and the glass has no hydrogen or pores, so a deposited film may be denser or lighter. This composition may crystallise, unmix or lose nitrogen when it is really melted.", "check_against_measurements": {"summary": "This method's density was compared with 56 measurements on bulk silicate, aluminate and oxynitride glasses, of which 23 were new after the potential's last refit. It was 4% low on average and 11% low at worst, in the only glass with Ta, and a change between two glasses was off by 3.7% (root mean square). Only one glass had Ti, and every one with nitrogen also had Mg, Sr, Sc, Y or La. The number density is the same quantity over the known mean mass, so it has the same errors. No deposited film was compared, and nor was any gap, formation energy or coordination number.", "properties": {"density": {"bar": "met", "least_change_taken_as_resolved": "8%"}, "number density": {"bar": "met", "least_change_taken_as_resolved": "8%"}}}, "density_g_per_cm3": {"mean": 3.882, "standard_error": 0.01}, "atoms_per_nm3": {"mean": 65.88, "standard_error": 0.15}, "mean_coordination": {"mean": 5.551, "standard_error": 0.013}, "formation_energy_ev_per_atom": {"mean": -2.809, "standard_error": 0.006}, "r2scan_gap_ev": {"mean": 3.108, "standard_error": 0.101}, "hse06_gap_ev": {"mean": 3.947, "standard_error": 0.099}, "each_glass_density_g_per_cm3": [3.84, 3.829, 3.932, 3.846, 3.872, 3.916, 3.827, 3.935, 3.885, 3.906, 3.874, 3.837, 3.866, 3.868, 3.96, 3.919], "neighbours": {"Si": {"O": {"number": 2.748, "distance_angstrom": 1.656}, "N": {"number": 1.252, "distance_angstrom": 1.719}}, "Sr": {"O": {"number": 5.67, "distance_angstrom": 2.657}, "N": {"number": 1.153, "distance_angstrom": 2.833}}, "Y": {"O": {"number": 4.866, "distance_angstrom": 2.34}, "N": {"number": 1.309, "distance_angstrom": 2.452}}}, "small_cells": {"asked": 6, "relaxed": 6, "with_hse06": 6, "whose_relaxation_ended_early": 0, "with_crystalline_order": 0}, "run_times": ["a learned potential's quench at 7 K/ps in LAMMPS, 4 melts to a run, 4 runs (396 to 400 atoms): 2,605 to 2,645 s each on 4 vCPUs (AMD EPYC).", "a learned potential's quench of 6 small cells in LAMMPS (80 atoms): 163 s on 4 vCPUs (AMD EPYC).", "r²SCAN relaxation, 6 runs (77 to 80 atoms): 28 to 72 s each on 16 vCPUs (AMD EPYC, Intel Xeon).", "r²SCAN single point, 6 runs (77 to 80 atoms): 7 to 14 s each on 16 vCPUs (AMD EPYC, Intel Xeon).", "HSE06 single point, 6 runs (77 to 80 atoms): 18 to 27 s each on 16 vCPUs (Intel Xeon)."]}